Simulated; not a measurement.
{"formula": "C8H20AgBiI5N", "space_group": "P-1", "property": "relaxed structure and formation energy", "method": {"name": "r²SCAN+rVV10", "program": "dft", "known_error": "On molecular and organic crystals with hydrogen in our tests, none with a Hubbard U, it put 14 formation energies 0.1 eV per atom below their measured enthalpies, and made volumes 5% too small, on average. Its competing phases and elements may have used any of our builds. Put on one zero, their energies agreed within 0.13 meV per atom in nine of ten, but about one magnetic run in fifty ended in another state."}, "notes": ["The values with spin–orbit coupling rest on a further run, with no atom moved. All the others leave it out.", "The hull is built from a list of measured and predicted phases of these elements, in the same method. Most of those were relaxed by a learned potential and then loosely by DFT, which in a few left the potential's cell as it was.", "In our tests the cohesive energies of 22 transition metals missed by 0.4 eV per atom on average, and a compound carries its elements' errors in proportion.", "Without spin–orbit coupling, which lowers free atoms of Tl, Pb, Bi and Po, the cohesive energy is too high.", "The formation energy leaves out zero-point energy, which matters with so much hydrogen.", "An organic compound can lie far above the hull and still keep, since its bonds change only over high barriers.", "The groups are judged by their atoms' distances, and leave out bonds to metals.", "A label such as C1 counts that element's sites, in the structure's order.", "Our list of phases has no other structure of this formula, so none was compared.", "r²SCAN+rVV10 puts Cu's and Ag's filled d levels too high, so such a compound's gap is typically 0.6 to 1.1 eV too narrow, and can close.", "With spin–orbit coupling a gap in r²SCAN+rVV10 is usually too narrow, so it needn't be nearer the real one than the gap without."], "caution": "Some of these results are doubtful; see the notes after them.", "values": {"formation_energy_eV_per_atom": -0.245, "energy_above_hull_meV_per_atom": 53, "cohesive_energy_eV_per_atom": 3.75, "band_gap_eV": 2.95, "gap_is_direct": false, "least_direct_gap_eV": 2.99, "density_g_per_cm3": 3.57, "volume_Å3_per_atom": 13.99, "magnetic_order": "none", "formation_energy_with_spin_orbit_eV_per_atom": -0.235, "band_gap_with_spin_orbit_eV": 2.0, "least_direct_gap_with_spin_orbit_eV": 2.02, "covalent_groups_of_non_metals_per_formula_unit": {"C8H20N": 1}, "dimensions_of_bonding": 1, "is_polar": false, "nearest_neighbours_Å": {"C–H": 1.09, "C–N": 1.51, "Ag–I": 2.82, "Bi–I": 2.9}, "neighbours": {"Ag": "4 I at 2.82 to 2.89 Å and 1 Ag at 3.01 Å [AgI₄ tetrahedron, angles 102 to 116°]", "Bi": "6 I at 2.90 to 3.36 Å [BiI₆ octahedron, uneven bonds, angles 85 to 95°]", "C1, C4, C5 and C8": "3 H at 1.09 Å and 1 C at 1.51 Å", "C2, C3, C6 and C7": "2 H at 1.09 Å (108 to 109° apart), 1 C at 1.51 Å and 1 N at 1.51 to 1.52 Å (C–C–N 115 to 116°)", "N": "4 C (1 at 1.51 and 3 at 1.52 Å)", "H1, H2, H3, H4, H5, H6, H7, H8, H9, H10, H11, H12, H13, H14, H15, H16, H17, H18, H19 and H20": "1 C at 1.09 Å", "I1": "2 Ag at 2.82 and 2.86 Å (64° apart) and 1 Bi at 3.19 Å", "I2 and I3": "1 Bi at 2.90 to 3.00 Å", "I4": "1 Ag at 2.83 Å and 1 Bi at 3.01 Å (Ag–I–Bi 88°)", "I5": "1 Ag at 2.89 Å and 2 Bi at 3.27 and 3.36 Å"}, "lowest_mixture_of_other_formulas": [{"formula": "CH4", "space_group": "I-43m", "share_of_atoms": 0.556, "formation_energy_eV_per_atom": -0.258, "structure_is_from": "the Materials Project"}, {"formula": "NH4I", "space_group": "P4/nmm", "share_of_atoms": 0.167, "formation_energy_eV_per_atom": -0.499, "structure_is_from": "the Materials Project"}, {"formula": "BiI3", "space_group": "R-3", "share_of_atoms": 0.111, "formation_energy_eV_per_atom": -0.513, "structure_is_from": "the Materials Project"}, {"formula": "C", "share_of_atoms": 0.111}, {"formula": "AgI", "space_group": "P6_3mc", "share_of_atoms": 0.056, "formation_energy_eV_per_atom": -0.269, "structure_is_from": "the Materials Project"}], "energy_above_that_mixture_meV_per_atom": 53}, "structure": {"cell": {"a": 8.757, "b": 10.457, "c": 11.288, "alpha": 91.37, "beta": 100.07, "gamma": 97.7}, "sites": [["Ag", "2i", 0.1626, 0.0615, 0.0572], ["Bi", "2i", 0.37, 0.8732, 0.8192], ["C", "2i", 0.0282, 0.737, 0.309], ["C", "2i", 0.0998, 0.6275, 0.3718], ["C", "2i", 0.1422, 0.521, 0.1854], ["C", "2i", 0.1566, 0.3477, 0.3923], ["C", "2i", 0.2459, 0.4592, 0.1138], ["C", "2i", 0.2782, 0.4635, 0.3867], ["C", "2i", 0.3577, 0.6728, 0.3028], ["C", "2i", 0.4375, 0.7441, 0.4198], ["N", "2i", 0.2195, 0.5713, 0.3116], ["H", "2i", 0.0083, 0.5472, 0.3763], ["H", "2i", 0.047, 0.2274, 0.6339], ["H", "2i", 0.0457, 0.2935, 0.7778], ["H", "2i", 0.0388, 0.4541, 0.1951], ["H", "2i", 0.056, 0.3717, 0.4284], ["H", "2i", 0.1141, 0.2959, 0.3053], ["H", "2i", 0.1031, 0.6046, 0.1401], ["H", "2i", 0.1147, 0.8187, 0.2972], ["H", "2i", 0.1594, 0.6579, 0.4633], ["H", "2i", 0.1762, 0.4291, 0.0252], ["H", "2i", 0.2117, 0.28, 0.4522], ["H", "2i", 0.2864, 0.373, 0.1537], ["H", "2i", 0.3138, 0.7397, 0.2366], ["H", "2i", 0.3237, 0.5075, 0.4767], ["H", "2i", 0.3469, 0.5257, 0.0987], ["H", "2i", 0.3758, 0.4356, 0.3485], ["H", "2i", 0.3627, 0.8033, 0.4577], ["H", "2i", 0.4398, 0.6216, 0.2649], ["H", "2i", 0.4827, 0.6803, 0.4883], ["H", "2i", 0.4629, 0.1901, 0.5994], ["I", "2i", 0.0943, 0.7989, 0.9662], ["I", "2i", 0.1616, 0.9453, 0.6103], ["I", "2i", 0.3186, 0.5907, 0.7462], ["I", "2i", 0.3419, 0.0684, 0.2922], ["I", "2i", 0.3941, 0.1716, 0.9208]], "relaxed_in": "r²SCAN+rVV10", "before_relaxation": {"source": "a measured one from the Crystallography Open Database", "space_group": "P-1", "cell": {"a": 8.823, "b": 10.669, "c": 11.477, "alpha": 92.93, "beta": 99.7, "gamma": 97.12}, "sites": [["Ag", "2i", 0.1786, 0.0647, 0.0611], ["Bi", "2i", 0.3644, 0.8765, 0.8143], ["C", "2i", 0.0266, 0.7404, 0.3011], ["C", "2i", 0.0973, 0.6322, 0.3608], ["C", "2i", 0.1416, 0.5267, 0.1774], ["C", "2i", 0.1553, 0.3638, 0.3859], ["C", "2i", 0.2487, 0.4673, 0.1032], ["C", "2i", 0.2753, 0.4732, 0.3737], ["C", "2i", 0.3522, 0.6775, 0.294], ["C", "2i", 0.4383, 0.7412, 0.4101], ["N", "2i", 0.2186, 0.5769, 0.3005], ["H", "2i", 0.0143, 0.5647, 0.3649], ["H", "2i", 0.0325, 0.2209, 0.6476], ["H", "2i", 0.0402, 0.2917, 0.772], ["H", "2i", 0.0548, 0.4633, 0.1828], ["H", "2i", 0.0844, 0.3917, 0.4333], ["H", "2i", 0.0995, 0.332, 0.3088], ["H", "2i", 0.1003, 0.5954, 0.1358], ["H", "2i", 0.1078, 0.8022, 0.285], ["H", "2i", 0.145, 0.6619, 0.4415], ["H", "2i", 0.1876, 0.4248, 0.0317], ["H", "2i", 0.2056, 0.2978, 0.4233], ["H", "2i", 0.302, 0.4074, 0.1482], ["H", "2i", 0.3129, 0.742, 0.2451], ["H", "2i", 0.3217, 0.5104, 0.4525], ["H", "2i", 0.3232, 0.5327, 0.0835], ["H", "2i", 0.3566, 0.4403, 0.339], ["H", "2i", 0.3757, 0.7977, 0.4412], ["H", "2i", 0.4256, 0.6394, 0.254], ["H", "2i", 0.4605, 0.6784, 0.4652], ["H", "2i", 0.4663, 0.2115, 0.6018], ["I", "2i", 0.0876, 0.81, 0.9612], ["I", "2i", 0.1607, 0.9448, 0.6126], ["I", "2i", 0.3182, 0.6025, 0.7398], ["I", "2i", 0.3504, 0.0713, 0.2929], ["I", "2i", 0.4007, 0.1688, 0.9265]]}}, "measured": ["Measured at 295 K: a = 8.823 Å, b = 10.669 Å, c = 11.477 Å, α = 92.93°, β = 99.70° and γ = 97.12° (Inorganic Chemistry, 2007; COD 4307613). The relaxed volume is 4.4% smaller. In the measured cell, the relaxed fractional coordinates put every atom but H within 0.20 Å of its measured place, and every H within 0.43 Å. A measured place of H is often rough, above all where it was found with X-rays, which hardly see H and put it too near the atom that it is bonded to. One Ag atom's nearest Ag in the measured crystal lies at 3.32 Å, and in the relaxed one those two lie 3.01 Å apart. Either the calculation or the measurement may be at fault, since published coordinates are often much less sure than the cell."], "notes_on_the_results": {"notes": ["DFT reaches this structure both by itself and after a learned potential has taken the relaxation's first steps. No distortion of lower symmetry was looked for, except any that an order of spins or orbitals brings, so the crystal may be unstable against one.", "Through its 4 I, Ag shares edges with 1 Ag and 2 Bi, and a corner with 1 Bi. Through its 6 I, Bi shares edges with 2 Ag and 1 Bi, and a corner with 1 Ag. That count leaves out C and N.", "The strongest bonds, judged by their lengths, form chains and separate C₈H₂₀N groups, and the shortest contact between those is H–H at 2.41 Å. That joins two of one kind of part, and not parts of different kinds. Between atoms other than H it is C–I at 3.71 Å.", "The formation energy is relative to fcc Ag, rhombohedral Bi, graphite, N₂ molecules, H₂ molecules and solid I₂.", "No moments survive from a start with parallel spins.", "The band gap is indirect, from the zone-boundary point k = (0, 0.5, 0) to the zone-boundary point k = (0, 0, 0.5). The least direct gap lies at a point near k = (0.03, −0.34, 0). Here k is in the reciprocal axes of the conventional cell.", "Its band edges weren't searched for again with spin–orbit coupling, so its gap with that may be too wide."]}, "run_times": {"relaxation_and_ground_state": ["The learned potential PET-MAD, first guess at the structure, which DFT may not use (72 atoms): 49 s on 4 vCPUs (AMD EPYC).", "r²SCAN+rVV10 single point, 3 runs (72 atoms): from 11 s (8 k-points) to 28 s (12 k-points, spin-polarised) on 16 vCPUs (AMD EPYC), summing to 66 s.", "r²SCAN+rVV10 relaxation, 3 runs (72 atoms): from 31 s (8 k-points, 8 steps) to 41 s (12 k-points, 9 steps) on 16 vCPUs (AMD EPYC), summing to 1.8 min.", "r²SCAN+rVV10 single point with band energies, 3 runs (72 atoms, 12 k-points): from 29 s (bands at 30 k-points) to 55 s (bands at 76 k-points) on 16 vCPUs (AMD EPYC), summing to 2.1 min.", "r²SCAN+rVV10+SOC single point with band energies (72 atoms, 8 k-points, bands at 12 k-points): 53 s on 16 vCPUs (AMD EPYC).", "Together these used 97 vCPU-minutes."]}}